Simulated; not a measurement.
{"series": "N2O* → N2* + O* on Ir(111)", "what_changes": "the layer that covers the face", "about": "These values are gathered from the members' own records, and the series may have further members that aren't given here. A pair of members is compared in the methods that have both. The methods disagree on it if two put it in opposite orders, each by more than any stated margin, and it's otherwise too close to tell if one is within that margin. Signs are counted likewise. A percentage is null where the mean size is within the margin. Agreement between methods doesn't show that they're right.", "quantities": [{"quantity": "the top above the free molecule, in eV", "methods_and_checks": ["Plane-wave PAW DFT. rev-vdW-DF2 made the structures and vibrations, from starts that learned potentials proposed, and r²SCAN+rVV10, optB88-vdW and RPBE are single points on those structures. optB88-vdW is close kin to rev-vdW-DF2, so their agreement shows little. RPBE has no dispersion, so it binds large fragments too weakly, to the slab and to each other. A star marks what is adsorbed. Energies are electronic, with no zero-point energy unless they say so. PET-MAD ran with D3 dispersion. A covered cell keeps its whole layer, and no barrier to getting through that is counted. Against 15 barriers of small molecules on Ru, Rh, Ir and NiAl, derived from measurements (three are those of functionals that match molecular beams, one of them RPBE), the mean absolute error was 0.41 eV (46% of the mean size) in rev-vdW-DF2, 0.50 (55%) in r²SCAN+rVV10, 0.35 (39%) in optB88-vdW and 0.16 (18%) in RPBE. On average rev-vdW-DF2 put the 7 from the gas 0.56 eV (77%) too low, the 5 splittings on the surface 0.29 eV (31%) too low and the 3 recombinations 0.28 eV (22%) too high. In rev-vdW-DF2, 29 differences between them of over 0.2 eV (0.87 on average) were 58% off, and 86% had the right sign. So rev-vdW-DF2 missed our pass mark (0.2 eV and 25%, with differences under 50% off and 85% right in sign). RPBE met it. Trends between faces are barely tested. No measured case had a halogen, a precursor or a large ligand, or was on Mo or a silicide. That check is of clean faces. Among spectators only two values were checked, water's binding among O on Ru and CO's barrier to burning among O on Rh (with 0.44 of a layer, against the measured 0.5), and the mean absolute error was 0.18 eV (20% of the mean size) in rev-vdW-DF2, 0.33 (37%) in r²SCAN+rVV10, 0.18 (21%) in optB88-vdW and 0.27 (30%) in RPBE. These are too few for a pass."], "members": [{"member": "none", "rev-vdW-DF2": -0.53, "r²SCAN+rVV10": -0.7, "optB88-vdW": -0.57, "RPBE": 0.29}, {"member": "(Cp)*, 3 in the cell, or 1.9 a nm² (Cp is cyclopentadienyl, C5H5)", "note": "Its own record lists doubts. ", "rev-vdW-DF2": -0.72, "r²SCAN+rVV10": -0.89, "optB88-vdW": -0.8, "RPBE": 0.12}, {"member": "(EtCp)*, 3 in the cell, or 1.9 a nm² (EtCp is ethylcyclopentadienyl, C7H9)", "note": "In DFT a rough band between a minimum of the reactants and one of the products showed no saddle above both, so the top is the highest minimum on it. Its own record lists doubts.", "rev-vdW-DF2": -0.85, "r²SCAN+rVV10": -1.05, "optB88-vdW": -0.9, "RPBE": 0.33}, {"member": "(MeCp)*, 3 in the cell, or 1.9 a nm² (MeCp is methylcyclopentadienyl, C6H7)", "rev-vdW-DF2": -0.82, "r²SCAN+rVV10": -1.0, "optB88-vdW": -0.91, "RPBE": 0.17}, {"member": "hfac*, 3 in the cell, or 1.9 a nm² (hfac is hexafluoroacetylacetonate, C5HO2F6)", "rev-vdW-DF2": -0.39, "r²SCAN+rVV10": -0.56, "optB88-vdW": -0.49, "RPBE": 0.62}, {"member": "Me-amd*, 4 in the cell, or 2.5 a nm² (Me-amd is N,N'-dimethylacetamidinate, C4H9N2)", "rev-vdW-DF2": -1.02, "r²SCAN+rVV10": -1.19, "optB88-vdW": -1.11, "RPBE": 0.0}, {"member": "CH2CHCH2*, 3 in the cell, or 2.9 a nm²", "rev-vdW-DF2": -0.95, "r²SCAN+rVV10": -1.19, "optB88-vdW": -0.98, "RPBE": 0.31}, {"member": "PF3*, 3 in the cell, or 2.9 a nm²", "rev-vdW-DF2": -0.53, "r²SCAN+rVV10": -0.73, "optB88-vdW": -0.62, "RPBE": 0.45}, {"member": "acac*, 5 in the cell, or 3.1 a nm² (acac is acetylacetonate, C5H7O2)", "note": "Its own record lists doubts. ", "r²SCAN+rVV10": -1.05, "optB88-vdW": -0.8, "RPBE": 0.71}, {"member": "CO*, 8 in the cell, or 7.8 a nm²", "note": "Its own record lists doubts.", "rev-vdW-DF2": -0.17, "r²SCAN+rVV10": -0.38, "optB88-vdW": -0.22, "RPBE": 1.16}, {"member": "Cl*, 8 in the cell, or 7.8 a nm²", "note": "Its own record lists doubts. ", "rev-vdW-DF2": 0.25, "r²SCAN+rVV10": 0.22, "optB88-vdW": 0.17, "RPBE": 1.48}, {"member": "O*, 10 in the cell, or 9.7 a nm²", "note": "Its own record lists doubts. ", "rev-vdW-DF2": 0.53, "r²SCAN+rVV10": 0.35, "optB88-vdW": 0.51, "RPBE": 1.49}]}]}